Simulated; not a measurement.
{"formula": "MnRuIrSn", "space_group": "F-43m", "property": "Mössbauer parameters", "of": {"nucleus": "193Ir"}, "method": {"name": "r²SCAN", "program": "dft", "known_error": "These runs use the DFT code's usual PAW data, as the ground state did."}, "notes": ["The hyperfine field rests on the calculated magnetic order, leaves out its orbital and dipolar parts, which can be as large, and isn't given as a value. It has hardly been tested at this nucleus, and may be several times off.", "Spin–orbit coupling is left out, which can move the gradients at and beside Ir and Sn. In our tests it moved some heavy elements' by next to nothing, and Bi's in Bi₂Se₃ by over half.", "The gradients are those of the magnetic state, whose order, uneven filling of the orbitals or slight distortion can give a site a gradient or an asymmetry that the structure's symmetry forbids.", "The remaining notes are on the crystal's structure and ground state.", "r²SCAN can give a metal moments that are too large, or that the real one lacks, and can choose the wrong order."], "caution": "The crystal's structure or ground state is in some doubt; see the notes after the results.", "structure": {"cell": {"a": 6.249}, "sites": [["Mn", "4a", 0, 0, 0], ["Ru", "4c", 0.25, 0.25, 0.25], ["Ir", "4d", 0.75, 0.75, 0.75], ["Sn", "4b", 0.5, 0.5, 0.5]], "relaxed_in": "r²SCAN", "starting_structure": "a calculated one from the Alexandria database"}, "values": {"sites": {"Ir": {"isomer_shift_mm_per_s": -0.92, "quadrupole_splitting_mm_per_s": 0.19, "Vzz_1e21_V_per_m2": 1.25, "asymmetry": 0, "Vzz_axis": "along ⟨111⟩ (along its bonds to Mn and Sn)", "contact_hyperfine_field_T": null}}}, "ground_state": {"method": "r²SCAN", "program": "dft", "energy_above_hull_meV_per_atom": 14, "magnetic_order": "antiferromagnetic"}, "notes_on_the_results": {"notes": ["The parameters are for atoms at rest. Velocities are for the γ ray of 73 keV. The splitting has the sign of eQVzz, for the ground level's tabulated quadrupole moment Q of +751 mb (Stone, IAEA, INDC(NDS)-0833, 2021).", "At Ir the calculation gives a contact hyperfine field of size 18.2 T.", "By Löwdin's projections in the DFT code, Ir's d orbitals hold 8.24 electrons, and dxy + dx²−y² − (dxz + dyz)/2 − dz² is +0.01, with z along the axis of Vzz. These counts move charge from anions to cations, so they compare only between sites with like neighbours, and to about 0.03 electron. A positive imbalance makes Vzz more positive, but uneven p orbitals, which aren't counted, often outweigh it.", "The isomer shift is against Ir metal, from the density at the nucleus by a straight line that is fitted to the measured shifts of 7 sites. So few sites make the known error itself unsure, and five of them are complex ions, which we calculated in salts of our own choice.", "The structure's symmetry would allow no gradient at Ir, but the magnetic order, or a distortion too slight to be shown, breaks that symmetry.", "The remaining notes are on the crystal's structure and ground state.", "In its magnetic order, a distortion shifts atoms by up to 0.01 Å, which is averaged out in the structure that is given."]}, "run_times": {"this_property": ["r²SCAN single point with electric field gradients (8 atoms, 4,000 k-points, spin-polarised): 1.9 min on 16 vCPUs (Intel Xeon).", "r²SCAN single point with electric field gradients on a coarser k-mesh as a check (8 atoms, 1,728 k-points, spin-polarised): 2.2 min on 4 vCPUs (Intel Xeon).", "r²SCAN single point (8 atoms, 1,728 k-points, spin-polarised): 33 s on 16 vCPUs (AMD EPYC).", "Together these used 48 vCPU-minutes."]}}